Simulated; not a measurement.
{"material": "amorphous SiO₂/largely crystalline HfO₂ with an oxide layer of 75% P and 25% Dy", "family": "dipole layers between amorphous silica and largely crystalline hafnia", "design": {"dopant": "Dy", "codopant": "P", "share": 75}, "added_cations_1e14_per_cm2": {"Dy": 1.81, "P": 5.44}, "method": "Learned potentials made this structure. NEP89 quenched the two films, and PET-MAD relaxed them, and then, with every mass set to 25 u, melted the middle of the stack at 5000 K, held it at 3200 K for 4.5 ps, cooled it to 1400 K in 9 ps and then to 100 K, and relaxed it. r²SCAN in our DFT code at 500 eV (PAW, Γ point, dipole correction) then relaxed it for up to 12 steps, towards 0.12 eV/Å. Atoms tagged 0 stayed where the potentials put them, and those tagged 2 moved as one body. The undoped stacks' and crystalline oxides' values were calculated beforehand in our DFT code, with the same PAW files. A threshold shift is the vacuum step of a blank, which is the same stack with a layer of HfO₂, less this stack's. The learned potential is poor for open 4f shells, so it melted Y in place of Dy, and only the DFT relaxation tells the two apart. There Dy is trivalent, with its 4f electrons held in the core, so their levels are left out of the gap. In trials with P alone, no chain of bonds joined the silica to the hafnia in 3 of 16 cells. The shift of such a cell is that of two separate faces with the oxide between them, and not of a bonded gate stack.", "check_against_measurements": "This method missed its check: for six elements, differences between mean shifts were 0.32 V off, where 0.25 was allowed and predicting no change gives 0.44. That supports a large change's direction, and not its size. The other quantities are unchecked. Measured with Dy alone, in other stacks: about −0.25 V from a 1 nm cap, of which an unknown share reached the interface (Van Elshocht et al., Journal of Vacuum Science and Technology B 27, 209, 2009). No measured shift was compared for P.", "limits": "There is no silicon channel, gate metal or fixed charge, and the layer was put at the interface by hand. The potentials have no explicit long-range electrostatics. PET-MAD's energies favour large dipoles more than r²SCAN's do, so it probably exaggerates differences between layers. The slab's free faces can set its gap. The melt's height is fixed by an assumed volume for each oxide, which the added thickness mostly repeats.", "note": "This is one small glass. Its step scatters from glass to glass by 0.6 to 1.2 V, depending on the layer, so only the mean of many is a prediction. A state's shares are as our DFT code divides it among the atoms, and another division would give other shares.", "caution": "Some of these results are doubtful; see the notes after them.", "zero_of_the_shifts": "The blank only adds HfO₂ to HfO₂, which should shift nothing, yet its vacuum step lies 0.26 ± 0.05 V from that of the stack with no layer, for an unknown cause. So the zero of these shifts is unsure by about that much, and those from the blank were mostly more negative than the measured ones.", "threshold_shift_of_all_cells_V": {"mean": -0.463, "standard_error": 0.103, "cells": 126, "mean_from_the_stack_with_no_layer": -0.189}, "r2SCAN": {"vacuum_step_hafnia_less_silica_eV": -1.512, "slab_gap_eV": 3.726, "highest_filled_state_shares": {"O": 0.95, "Si": 0.05, "Hf": 0.0, "P": 0.0, "Dy": 0.0}, "lowest_empty_state_shares": {"O": 0.39, "Si": 0.0, "Hf": 0.6, "P": 0.0, "Dy": 0.0}, "threshold_shift_V": -0.037, "largest_force_left_eV_per_angstrom": 0.649, "dopants": {"Dy": {"effective_coordination_number": 4.75, "oxygen_bond_angstrom": 2.209, "share_of_its_oxygens_on_Si": 0.2, "share_of_its_oxygens_on_Hf": 0.5}, "P": {"effective_coordination_number": 3.88, "oxygen_bond_angstrom": 1.542, "share_of_its_oxygens_on_Si": 0.26, "share_of_its_oxygens_on_Hf": 0.52}}, "Si_O_Si_bridges": 42, "oxygens_on_one_Si": 12, "O_O_bonds": 0}, "structure_from_the_learned_potentials": {"cell_angstrom": [10.5, 10.5, 30.0], "elements": "O O Si O O O O O O O Si O O O Si Si O O Si Si O O Si Si O O Si O Si Si O Si Si Si Si Si O Si Si O Si O Si O O O O O Si O O O O O O Si O O O O O O O Si O O Si O O O O O Hf O O Hf O O O O O Hf Hf Hf O Hf O O O O Hf O O O Hf O O Hf Hf O O O O O O O Hf O O O Hf Hf Hf O O O O O O O O Hf O O O Hf Hf Hf O Hf O Hf O O Hf O O O O Hf Hf Hf O O P O O Dy O O O Dy O O P O O O P P P O O P O O O O O O", "tags": "01011101001011010000100101111100011100000000010100001111011111011111100021121221221111222221221111221121121221112112212122112112122221121122122111111111111111111111111111", "positions_angstrom": [[8.918, 8.432, 8.288], [0.718, 8.739, 12.645], [9.775, 1.052, 7.055], [6.916, 9.178, 9.651], [9.311, 8.703, 10.803], [5.207, 0.468, 10.766], [4.837, 8.443, 7.886], [9.735, 3.97, 13.422], [6.283, 1.078, 8.502], [0.777, 1.049, 6.467], [5.711, 8.196, 12.695], [5.702, 6.305, 5.458], [0.577, 0.171, 10.822], [4.959, 6.575, 9.864], [7.134, 6.383, 6.33], [10.298, 9.591, 11.704], [3.78, 4.45, 5.203], [2.109, 9.531, 5.342], [1.842, 8.138, 6.184], [5.511, 2.351, 7.857], [8.259, 8.0, 14.924], [2.535, 3.349, 7.157], [4.111, 5.93, 5.854], [8.162, 5.076, 10.109], [6.579, 3.515, 7.634], [8.278, 5.399, 14.996], [0.397, 1.476, 9.915], [4.168, 5.044, 11.793], [7.907, 6.805, 15.908], [8.262, 8.233, 9.706], [4.159, 5.885, 7.478], [8.142, 3.76, 7.356], [2.794, 3.078, 8.726], [2.831, 1.477, 13.318], [2.852, 4.122, 11.521], [10.406, 3.995, 11.888], [8.94, 2.442, 6.755], [2.239, 0.499, 6.041], [9.228, 8.556, 6.698], [8.087, 7.658, 5.928], [5.133, 6.892, 8.321], [8.111, 5.044, 6.331], [3.501, 2.99, 5.892], [4.367, 2.756, 8.925], [4.866, 2.257, 6.382], [10.423, 2.638, 10.976], [2.849, 6.98, 5.535], [6.663, 4.665, 10.653], [3.508, 9.333, 8.216], [3.264, 0.193, 7.322], [6.653, 6.576, 7.872], [2.259, 8.384, 7.753], [8.019, 6.672, 9.931], [1.392, 4.611, 12.081], [3.181, 2.739, 12.297], [3.956, 10.025, 11.171], [0.204, 7.961, 6.24], [2.588, 4.187, 9.892], [7.715, 0.691, 11.0], [6.18, 6.726, 12.205], [6.937, 9.288, 12.53], [3.103, 0.207, 12.321], [8.663, 4.085, 8.867], [6.54, 0.244, 9.905], [3.25, 9.69, 9.753], [9.361, 4.971, 11.167], [5.49, 5.711, 11.136], [1.787, 1.893, 9.201], [1.487, 1.484, 14.086], [9.102, 10.183, 6.446], [2.8, 1.732, 5.11], [9.939, 0.973, 8.675], [10.362, 7.965, 24.464], [5.093, 8.082, 20.379], [5.443, 2.63, 21.001], [6.861, 2.718, 24.466], [1.848, 2.684, 20.71], [1.614, 4.011, 24.838], [3.361, 1.242, 23.076], [7.072, 5.253, 19.192], [10.36, 9.217, 22.88], [3.362, 2.716, 24.464], [5.218, 1.33, 19.647], [10.427, 8.917, 20.795], [10.366, 9.262, 16.514], [8.762, 6.205, 19.176], [8.612, 1.572, 24.89], [3.361, 6.493, 23.078], [6.863, 6.492, 23.078], [8.61, 9.261, 24.838], [8.612, 5.38, 23.365], [8.826, 10.352, 21.186], [10.362, 6.495, 23.074], [1.61, 1.57, 24.888], [2.117, 1.85, 18.861], [8.751, 5.132, 21.22], [2.027, 7.603, 21.041], [10.407, 3.668, 20.773], [3.362, 7.966, 24.465], [5.111, 1.57, 24.89], [0.395, 7.178, 19.38], [6.374, 6.93, 16.425], [10.361, 1.244, 23.077], [1.48, 10.154, 21.14], [2.666, 8.268, 18.852], [5.112, 6.82, 24.89], [4.747, 7.884, 16.024], [6.861, 9.216, 22.881], [10.361, 3.967, 22.884], [2.663, 5.76, 19.212], [6.742, 8.972, 20.789], [8.615, 1.029, 19.529], [6.863, 7.965, 24.465], [3.475, 0.383, 19.408], [1.572, 3.286, 17.521], [5.107, 4.011, 24.838], [8.608, 4.012, 24.84], [3.538, 6.43, 16.34], [6.862, 1.243, 23.078], [3.796, 3.171, 19.101], [8.614, 6.82, 24.89], [5.111, 0.13, 23.365], [8.45, 7.885, 20.37], [10.452, 2.09, 19.294], [3.361, 3.966, 22.88], [3.273, 4.241, 20.79], [6.844, 4.104, 20.777], [1.61, 0.13, 23.363], [5.07, 5.161, 21.262], [5.111, 5.38, 23.366], [5.111, 9.26, 24.838], [8.61, 0.131, 23.365], [6.861, 3.965, 22.882], [3.747, 1.796, 16.975], [3.419, 9.242, 20.673], [1.61, 9.261, 24.836], [8.409, 2.622, 20.689], [9.935, 4.522, 18.9], [3.362, 9.215, 22.881], [10.362, 2.716, 24.466], [10.064, 3.184, 17.381], [1.611, 5.381, 23.366], [1.61, 6.82, 24.89], [9.407, 1.019, 17.33], [7.679, 0.193, 12.535], [9.195, 10.295, 12.798], [5.607, 3.927, 16.809], [3.489, 4.466, 17.208], [5.097, 8.094, 14.166], [6.691, 2.319, 18.486], [8.791, 6.698, 17.271], [10.265, 8.433, 14.492], [9.967, 9.86, 18.965], [4.596, 10.022, 16.254], [6.607, 2.821, 16.985], [5.138, 10.451, 21.272], [1.444, 5.039, 21.299], [6.845, 10.454, 19.377], [9.741, 5.011, 14.584], [4.544, 1.022, 15.941], [1.954, 7.1, 19.552], [4.516, 8.624, 11.717], [8.043, 3.156, 16.664], [10.447, 10.342, 17.523], [7.159, 1.167, 13.476], [10.382, 4.274, 15.765], [1.346, 0.392, 17.644], [6.086, 1.551, 16.152], [4.16, 1.356, 14.491], [0.03, 6.256, 14.28]]}, "structure_after_r2SCAN": {"cell_angstrom": [10.5, 10.5, 30.0], "elements": "O O Si O O O O O O O Si O O O Si Si O O Si Si O O Si Si O O Si O Si Si O Si Si Si Si Si O Si Si O Si O Si O O O O O Si O O O O O O Si O O O O O O O Si O O Si O O O O O Hf O O Hf O O O O O Hf Hf Hf O Hf O O O O Hf O O O Hf O O Hf Hf O O O O O O O Hf O O O Hf Hf Hf O O O O O O O O Hf O O O Hf Hf Hf O Hf O Hf O O Hf O O O O Hf Hf Hf O O P O O Dy O O O Dy O O P O O O P P P O O P O O O O O O", "tags": "01011101001011010000100101111100011100000000010100001111011111011111100021121221221111222221221111221121121221112112212122112112122221121122122111111111111111111111111111", "positions_angstrom": [[8.918, 8.432, 8.288], [0.807, 8.686, 12.493], [9.775, 1.052, 7.055], [6.884, 9.135, 9.659], [9.288, 8.667, 10.784], [5.218, 0.456, 10.789], [4.837, 8.443, 7.886], [9.808, 3.773, 13.375], [6.283, 1.078, 8.502], [0.777, 1.049, 6.467], [5.784, 8.216, 12.738], [5.702, 6.305, 5.458], [0.631, 0.116, 10.734], [4.969, 6.574, 9.864], [7.134, 6.383, 6.33], [10.346, 9.542, 11.6], [3.78, 4.45, 5.203], [2.109, 9.531, 5.342], [1.842, 8.138, 6.184], [5.511, 2.351, 7.857], [8.235, 7.832, 14.795], [2.535, 3.349, 7.157], [4.111, 5.93, 5.854], [8.194, 5.051, 10.125], [6.579, 3.515, 7.634], [8.459, 5.182, 15.021], [0.431, 1.442, 9.873], [4.22, 5.088, 11.809], [8.072, 6.641, 15.841], [8.239, 8.201, 9.686], [4.159, 5.885, 7.478], [8.142, 3.76, 7.356], [2.794, 3.078, 8.726], [3.14, 1.501, 13.399], [2.953, 4.097, 11.543], [10.465, 3.925, 11.846], [8.94, 2.442, 6.755], [2.239, 0.499, 6.041], [9.228, 8.556, 6.698], [8.087, 7.658, 5.928], [5.133, 6.892, 8.321], [8.111, 5.044, 6.331], [3.501, 2.99, 5.892], [4.367, 2.756, 8.925], [4.866, 2.257, 6.382], [10.462, 2.578, 10.947], [2.849, 6.98, 5.535], [6.697, 4.657, 10.677], [3.508, 9.333, 8.216], [3.264, 0.193, 7.322], [6.653, 6.576, 7.872], [2.259, 8.384, 7.753], [8.061, 6.634, 9.908], [1.462, 4.487, 12.096], [3.397, 2.755, 12.346], [3.946, 10.035, 11.21], [0.204, 7.961, 6.24], [2.625, 4.164, 9.921], [7.765, 0.654, 10.913], [6.281, 6.805, 12.113], [6.956, 9.387, 12.584], [3.037, 0.275, 12.305], [8.663, 4.085, 8.867], [6.528, 0.216, 9.892], [3.287, 9.649, 9.775], [9.416, 4.928, 11.166], [5.544, 5.74, 11.134], [1.815, 1.873, 9.176], [2.051, 1.74, 14.496], [9.102, 10.183, 6.446], [2.8, 1.732, 5.11], [9.939, 0.973, 8.675], [11.332, 7.497, 23.909], [6.09, 7.678, 19.766], [6.442, 2.127, 20.547], [7.831, 2.25, 23.911], [2.772, 2.292, 20.154], [2.584, 3.543, 24.283], [4.332, 0.774, 22.521], [7.987, 4.83, 18.683], [11.33, 8.749, 22.325], [4.332, 2.248, 23.909], [6.189, 0.92, 19.137], [11.389, 8.444, 20.247], [11.405, 8.734, 16.049], [9.68, 5.74, 18.649], [9.582, 1.104, 24.335], [4.332, 6.025, 22.523], [7.833, 6.024, 22.523], [9.58, 8.793, 24.283], [9.582, 4.912, 22.81], [9.796, 9.902, 20.634], [11.333, 6.027, 22.519], [2.581, 1.102, 24.333], [3.072, 1.455, 18.31], [9.705, 4.686, 20.669], [3.07, 7.2, 20.337], [11.348, 3.247, 20.163], [4.332, 7.498, 23.91], [6.081, 1.102, 24.335], [1.426, 6.762, 18.69], [6.599, 6.633, 16.534], [11.331, 0.776, 22.522], [2.452, 9.689, 20.598], [3.761, 7.771, 18.104], [6.082, 6.352, 24.335], [4.933, 7.556, 16.076], [7.831, 8.748, 22.326], [11.331, 3.499, 22.329], [3.678, 5.318, 18.645], [7.748, 8.543, 20.219], [9.599, 0.602, 18.982], [7.833, 7.497, 23.91], [4.429, -0.021, 18.913], [2.465, 3.001, 17.079], [6.078, 3.543, 24.284], [9.578, 3.544, 24.285], [3.917, 5.973, 15.911], [7.832, 0.775, 22.523], [4.784, 2.755, 18.653], [9.584, 6.352, 24.335], [6.082, -0.338, 22.81], [9.463, 7.417, 19.911], [11.404, 1.656, 18.688], [4.331, 3.498, 22.325], [4.218, 3.844, 20.25], [7.806, 3.617, 20.217], [2.58, -0.338, 22.808], [6.042, 4.692, 20.718], [6.081, 4.912, 22.811], [6.081, 8.792, 24.283], [9.58, -0.337, 22.81], [7.831, 3.497, 22.327], [4.44, 1.593, 16.591], [4.431, 8.836, 20.13], [2.58, 8.793, 24.281], [9.412, 2.166, 20.178], [10.776, 4.041, 18.288], [4.332, 8.747, 22.326], [11.332, 2.248, 23.911], [11.071, 2.702, 16.66], [2.581, 4.913, 22.811], [2.58, 6.352, 24.335], [10.39, 0.493, 16.744], [7.775, 0.23, 12.465], [9.278, 10.261, 12.721], [6.53, 3.498, 16.258], [4.405, 4.044, 16.669], [5.307, 7.921, 14.221], [7.63, 1.989, 18.029], [9.257, 6.715, 16.984], [10.236, 8.263, 14.248], [10.946, 9.413, 18.452], [5.061, 9.758, 16.03], [7.476, 2.359, 16.479], [6.113, 9.987, 20.733], [2.381, 4.648, 20.736], [7.825, 10.045, 18.844], [9.885, 4.9, 14.454], [5.161, 0.695, 15.614], [2.965, 6.666, 18.871], [4.515, 8.685, 11.863], [8.906, 2.499, 16.045], [11.444, 9.865, 17.013], [7.381, 1.344, 13.312], [10.816, 4.38, 15.568], [2.335, -0.076, 17.148], [6.745, 1.046, 15.865], [4.683, 1.042, 14.188], [-0.032, 6.169, 13.864]]}, "notes_on_the_results": {"known_limit": "Where our DFT code holds a lanthanide's 4f shell in the core, it uses pslibrary's PAW files with an added f projector. That projector was set by agreement with VASP, so a repeat in VASP isn't wholly independent. "}, "run_times": ["melt and quench of 2 cells with the learned potential PET-MAD, 64 runs (170 atoms): 3,767 to 6,128 s each on 4 vCPUs (AMD EPYC).", "r²SCAN relaxation in our DFT code, 128 runs (170 atoms): 126 to 942 s each on 16 vCPUs (AMD EPYC, Intel Xeon).", "HSE06 single point in our DFT code, 4 runs (170 atoms): 458 to 932 s each on 16 vCPUs (AMD EPYC, Intel Xeon)."]}